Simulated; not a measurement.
{"formula": "SmGd3Al4O12", "space_group": "Pm", "property": "relaxed structure and formation energy", "method": {"name": "r²SCAN", "program": "our DFT code", "known_error": "On compounds of trivalent lanthanides with 4f in the core in our tests, it missed measured volumes by 1.5% and five formation enthalpies by 0.1 eV per atom on average. Its competing phases and elements may have used any of our builds. Put on one zero, their energies agreed within 0.13 meV per atom in nine of ten, but about one magnetic run in fifty ended in another state."}, "notes": ["A learned potential took the relaxation's first steps, and DFT finished it. No distortion of lower symmetry was looked for, except any that an order of spins or orbitals brings, so the crystal may be unstable against one.", "The hull is built from a list of measured and predicted phases of these elements, in the same method. Most of those were relaxed by a learned potential and then loosely by DFT, which in a few left the potential's cell as it was.", "A label such as Gd1 counts that element's sites, in the structure's order.", "Our list of phases has no other structure of this formula, so none was compared.", "The relaxed crystal is itself among the listed phases, one from the Materials Project.", "Sm is calculated as trivalent, with its 4f electrons held in the core, so their moment and levels are left out. Its PAW file is pslibrary's, regenerated with an added f projector that was set by agreement with VASP.", "Holding 4f in the core leaves false steps in formation energy from one lanthanide to the next. In our tests against measurement, and relative to La₂O₃, the sesquioxides in plain r²SCAN are bound too weakly by 0.4 eV for each Pr, 0.25 for Nd and 0.1 for Sm, and too strongly by up to 0.1 for Tb to Er and 0.2 for Tm. Gd's and Lu's, with 4f in the valence, are 0.15 and 0.2 too weak on that scale. The steps are smaller in alloys. The energy above the hull mostly cancels these steps. A frozen 4f shell overstates the lanthanides' contraction. In our r²SCAN tests against measured cells, insulators' volumes were typically 2% too large with Pr or Nd and 1 to 2% too small with Dy to Tm, against 0.5% too large with Y, La or Lu. Sm's empty 4f level may really lie below the conduction band, and narrow the gap.", "The gap in r²SCAN is usually too narrow, unless a real 4f level lies inside it.", "r²SCAN can choose the wrong magnetic order, or give one to a crystal that really has none."], "caution": "Some of these results are doubtful; see the notes after them.", "values": {"formation_energy_eV_per_atom": -3.586, "energy_above_hull_meV_per_atom": 1, "band_gap_eV": 4.77, "density_g_per_cm3": 7.37, "volume_Å3_per_atom": 10.39, "magnetic_order_without_the_4f_moments_of_Sm": "ferrimagnetic", "kind_of_order_is_decided_in_this_method": false, "net_moment_without_the_4f_moments_of_Sm_μB_per_formula_unit": 7.0, "dimensions_of_bonding": 3, "is_polar": true, "nearest_neighbours_Å": {"Al–O": 1.9, "Gd–O": 2.3, "Sm–O": 2.32}, "neighbours": {"Sm": "10 O at 2.32 to 2.96 Å [2 more O at 3.14 Å]", "Gd1, Gd2 and Gd3": "10 O (8 at 2.30 to 2.64 and 2 at 2.96 to 2.98 Å) [2 more O at 3.13 to 3.15 Å]", "Al1 and Al2": "6 O at 1.90 to 1.91 Å [AlO₆ octahedron]", "O1": "2 Al at 1.90 Å (157° apart), 1 Sm at 2.32 Å and 2 Gd at 2.40 and 2.96 Å", "O2": "2 Al at 1.91 Å (156° apart), 1 Gd at 2.30 Å and 2 Sm at 2.44 and 2.93 Å", "O3 and O4": "2 Al at 1.90 Å (156° apart) and 4 Gd (2 at 2.30 to 2.42 and 2 at 2.96 to 2.98 Å)", "O5": "2 Al at 1.90 and 1.91 Å (158° apart), 1 Sm at 2.35 Å and 2 Gd at 2.50 and 2.63 Å", "O6": "2 Al at 1.90 and 1.91 Å (156° apart), 2 Gd at 2.34 and 2.63 Å and 1 Sm at 2.51 Å", "O7": "2 Al at 1.90 and 1.91 Å (157° apart) and 3 Gd (1 at 2.34, 1 at 2.49 and 1 at 2.64 Å)", "O8": "2 Al at 1.90 and 1.91 Å (157° apart), 2 Gd at 2.34 and 2.51 Å and 1 Sm at 2.64 Å"}, "shortest_distances_of_other_pairs_Å": {"Gd–Al": 3.08, "Sm–Al": 3.09, "Sm–Gd": 3.66, "Gd–Gd": 3.67, "Al–Al": 3.72}, "lowest_mixture_of_other_formulas": [{"formula": "GdAlO3", "space_group": "Pnma", "share_of_atoms": 0.75, "formation_energy_eV_per_atom": -3.579, "structure_is_from": "the Materials Project"}, {"formula": "SmAlO3", "space_group": "Pnma", "share_of_atoms": 0.25, "formation_energy_eV_per_atom": -3.611, "structure_is_from": "the Materials Project"}], "energy_above_that_mixture_meV_per_atom": 1}, "structure": {"cell": {"a": 5.256, "b": 7.452, "c": 5.304, "beta": 90.07}, "sites": [["Sm", "1a", -0.0009, 0, -0.0055], ["Gd", "1a", 0.4819, 0, 0.4968], ["Gd", "1b", 0.499, 0.5, 0.4212], ["Gd", "1b", 0.9821, 0.5, 0.9204], ["Al", "2c", 0.4905, 0.2505, 0.9589], ["Al", "2c", 0.991, 0.2506, 0.4586], ["O", "1a", 0.5602, 0, 0.9436], ["O", "1a", 0.9171, 0, 0.4475], ["O", "1b", 0.0643, 0.5, 0.4724], ["O", "1b", 0.4169, 0.5, 0.9748], ["O", "2c", 0.2087, 0.2131, 0.7413], ["O", "2c", 0.2744, 0.2108, 0.243], ["O", "2c", 0.708, 0.2895, 0.6754], ["O", "2c", 0.7743, 0.2891, 0.1748]], "relaxed_in": "r²SCAN", "before_relaxation": {"source": "a calculated one from the Materials Project", "space_group": "Pm", "cell": {"a": 5.286, "b": 7.518, "c": 5.369, "beta": 90.1}, "sites": [["Sm", "1a", 0, 0, 0], ["Gd", "1a", 0.4817, 0, 0.5023], ["Gd", "1b", 0.4994, 0.5, 0.4161], ["Gd", "1b", 0.9818, 0.5, 0.9152], ["Al", "2c", 0.4905, 0.2505, 0.9589], ["Al", "2c", 0.991, 0.2505, 0.4589], ["O", "1a", 0.5607, 0, 0.9416], ["O", "1a", 0.9167, 0, 0.4451], ["O", "1b", 0.0645, 0.5, 0.4753], ["O", "1b", 0.4165, 0.5, 0.9774], ["O", "2c", 0.2036, 0.2131, 0.7465], ["O", "2c", 0.2792, 0.2107, 0.248], ["O", "2c", 0.7029, 0.2895, 0.6705], ["O", "2c", 0.7793, 0.2893, 0.17]]}}, "notes_on_the_results": {"notes": ["Through its 10 O, Sm shares faces with 2 Gd and 4 Al, edges with 4 Gd and 4 Al, and corners with 4 Sm and 4 Gd. Through its 10 O, Gd1 shares faces with 2 Sm and 4 Al, edges with 2 Sm, 2 Gd and 4 Al, and corners with 8 Gd. Through its 10 O, Gd2 shares faces with 2 Gd and 4 Al, edges with 4 Gd and 4 Al, and corners with 4 Sm and 4 Gd. Through its 10 O, Gd3 shares faces with 2 Gd and 4 Al, edges with 2 Sm, 2 Gd and 4 Al, and corners with 8 Gd. Through its 6 O, each Al shares faces with 1 Sm and 3 Gd, edges with 1 Sm and 3 Gd, and corners with 6 Al (Al–O–Al 156 to 158°).", "The formation energy is relative to rhombohedral Sm, ferromagnetic hcp Gd, fcc Al and O₂ molecules.", "The magnetic order is undecided, since the lowest states are too close to rank with confidence.", "Whether the band gap is direct is left open, since the calculated cell is nearly 2 copies of a smaller one, whose bands it folds together."]}, "run_times": {"relaxation_and_ground_state": ["The learned potential PET-OMat, first guess at the structure, which DFT may not use (20 atoms): 8 s on 4 vCPUs (Intel Xeon).", "Our DFT code, r²SCAN single point, 11 runs (20 atoms, spin-polarised): from 13 s (48 k-points, light settings) to 5.9 min (200 k-points) on 4 vCPUs, summing to 10 min.", "Our DFT code, r²SCAN single point, 24 runs (spin-polarised): from 6 s (20 atoms, 72 k-points, light settings) to 85 s (40 atoms, 96 k-points) on 16 vCPUs, summing to 6.1 min.", "Our DFT code, r²SCAN relaxation (20 atoms, 54 k-points, spin-polarised, 5 steps): 59 s on 4 vCPUs (Intel Xeon 6975P-C).", "Our DFT code, r²SCAN single point with band energies, 2 runs (20 atoms, 192 k-points, spin-polarised): 72 s (bands at 43 k-points) and 1.9 min (bands at 109 k-points) on 4 vCPUs (AMD EPYC 9R45).", "Together these used 2.6 vCPU-hours."]}}